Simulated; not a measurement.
{"formula": "TaNi4Ag", "space_group": "F-43m", "property": "relaxed structure and formation energy", "method": {"name": "r²SCAN", "program": "dft", "known_error": "On alloys and other crystals with few anions or none in our tests, it missed measured formation enthalpies by 0.05 eV per atom and volumes by 1.5% on average. Its competing phases and elements may have used any of our builds. Put on one zero, their energies agreed within 0.13 meV per atom in nine of ten, but about one magnetic run in fifty ended in another state."}, "notes": ["A learned potential took the relaxation's first steps, and DFT finished it. No distortion of lower symmetry was looked for, except any that an order of spins or orbitals brings, so the crystal may be unstable against one.", "The values with spin–orbit coupling rest on a further run, with no atom moved. All the others leave it out.", "The hull is built from a list of measured and predicted phases of these elements, in the same method. Most of those were relaxed by a learned potential and then loosely by DFT, which in a few left the potential's cell as it was.", "In our tests the cohesive energies of 22 transition metals missed by 0.4 eV per atom on average, and a compound carries its elements' errors in proportion.", "The states at the Fermi level are averaged over about 0.1 eV.", "The formation energy is relative to bcc Ta, ferromagnetic fcc Ni and fcc Ag.", "Our list of phases has no other structure of this formula, so none was compared."], "structure": {"cell": {"a": 6.668}, "sites": [["Ta", "4a", 0, 0, 0], ["Ni", "16e", 0.6249, 0.6249, 0.6249], ["Ag", "4c", 0.25, 0.25, 0.25]], "relaxed_in": "r²SCAN", "before_relaxation": {"source": "a calculated one from the Alexandria database", "space_group": "F-43m", "cell": {"a": 6.744}, "sites": [["Ta", "4a", 0, 0, 0], ["Ni", "16e", 0.625, 0.625, 0.625], ["Ag", "4c", 0.25, 0.25, 0.25]]}}, "values": {"formation_energy_eV_per_atom": -0.129, "energy_above_hull_meV_per_atom": 99, "cohesive_energy_eV_per_atom": 5.03, "band_gap_eV": 0.0, "states_at_fermi_level_per_eV_per_atom": 0.64, "unenhanced_sommerfeld_coefficient_mJ_per_K2_per_mol_of_atoms": 1.5, "density_g_per_cm3": 11.73, "volume_Å3_per_atom": 12.35, "magnetic_order": "none", "formation_energy_with_spin_orbit_eV_per_atom": -0.129, "band_gap_with_spin_orbit_eV": 0.0, "states_at_fermi_level_with_spin_orbit_per_eV_per_atom": 0.63, "dimensions_of_bonding": 3, "is_polar": false, "nearest_neighbours_Å": {"Ni–Ni": 2.36, "Ni–Ag": 2.76, "Ta–Ni": 2.76}, "neighbours": {"Ta": "12 Ni at 2.76 Å and 4 Ag at 2.89 Å", "Ni": "6 Ni at 2.36 Å, 3 Ag at 2.76 Å and 3 Ta at 2.76 Å [icosahedron]", "Ag": "12 Ni at 2.76 Å and 4 Ta at 2.89 Å"}, "lowest_mixture_of_other_formulas": [{"formula": "TaNi3", "space_group": "I4/mmm", "share_of_atoms": 0.667, "formation_energy_eV_per_atom": -0.341, "structure_is_from": "the Materials Project"}, {"formula": "Ag", "share_of_atoms": 0.167}, {"formula": "Ni", "share_of_atoms": 0.167}], "energy_above_that_mixture_meV_per_atom": 99}, "notes_on_the_results": {"notes": ["No lower state came from starting with parallel or opposed spins. The first, coarse run had moments, which died in the relaxation."]}, "run_times": {"relaxation_and_ground_state": ["The learned potential PET-OMat, first guess at the structure, which DFT may not use (6 atoms): 9 s on 4 vCPUs (AMD EPYC).", "r²SCAN single point, 12 runs: from 7 s (6 atoms, 8×8×8 k-mesh, light settings) to 46 s (12 atoms, 216 k-points, spin-polarised, light settings) on 4 vCPUs (Intel Xeon), summing to 4.2 min.", "r²SCAN relaxation, 2 runs (6 atoms, 8×8×8 k-mesh, spin-polarised, 5 steps): 22 to 25 s each on 4 vCPUs (Intel Xeon).", "r²SCAN single point with band energies (6 atoms, 9×9×9 k-mesh, bands at 108 k-points): 16 s on 4 vCPUs (Intel Xeon).", "r²SCAN single point with density of states (6 atoms, 6×6×6 k-mesh, 12×12×12 k-mesh for the density of states): 11 s on 4 vCPUs (Intel Xeon).", "r²SCAN+SOC single point with density of states (6 atoms, 6×6×6 k-mesh, 12×12×12 k-mesh for the density of states): 7 s on 16 vCPUs (AMD EPYC).", "Together these used 24 vCPU-minutes."]}}